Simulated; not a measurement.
{"formula": "Tl3Cu2O4", "space_group": "C2/c", "property": "refractive index and optical absorption", "method": {"name": "r²SCAN by independent particles, moved to HSE06's gap, without excitons, local fields, phonons or spin–orbit coupling", "program": "dft", "known_error": "We have no test on magnets, and in our tests on 54 other crystals with direct gaps over 1.2 eV, it missed the refractive index measured below the gap by 3% on average."}, "notes": ["The onsets share the error of HSE06's gap. In our tests on nine magnetic oxides of copper, HSE06's gap was always wider than the measured one, by 1.4 eV on average.", "The remaining notes are on the crystal's structure and ground state.", "r²SCAN binds monovalent Cu in oxides too weakly against divalent Cu and the metal, by about 0.1 eV for each Cu atom in our test against measurement. So it makes Cu₂O unstable against CuO and Cu, though the real one is stable.", "r²SCAN can choose the wrong magnetic order, or give one to a crystal that really has none."], "caution": "Some of these results are doubtful; see the notes after them.", "structure": {"cell": {"a": 16.852, "b": 7.158, "c": 5.48, "beta": 108.99}, "sites": [["Tl", "4e", 0, 0.1736, 0.25], ["Tl", "8f", 0.1347, 0.3369, 0.9027], ["Cu", "8f", 0.1881, 0.1086, 0.4629], ["O", "8f", 0.1236, 0.0255, 0.6678], ["O", "8f", 0.2489, 0.276, 0.7205]], "relaxed_in": "r²SCAN", "starting_structure": "a calculated one from the Alexandria database"}, "values": {"refractive_index_at_long_wavelengths": 3.14, "electronic_permittivity": 9.83, "refractive_index_at_589_nm": 3.05, "refractive_index_at_589_nm_by_polarisation": {"at 29° from a": 2.75, "along b": 2.96, "at 10° from c": 3.45}, "birefringence_at_long_wavelengths": 0.421, "birefringence_at_589_nm": 0.691, "abbe_number": null, "onset_of_direct_absorption_at_1_per_μm_eV": 1.09, "onset_above_band_gap_eV": 0.0, "onset_of_direct_absorption_at_10_per_μm_eV": 1.12, "direct_absorption_at_589_nm_per_μm": 18, "efficiency_of_an_ideal_solar_cell_0.5_μm_thick_by_direct_absorption_percent": 32.6}, "ground_state": {"method": "r²SCAN", "program": "dft", "energy_above_hull_meV_per_atom": 36, "magnetic_order": "antiferromagnetic"}, "notes_on_the_results": {"notes": ["Every transition is moved up by 0.68 eV, which makes the least direct gap 1.09 eV, as in HSE06. That is also its band gap.", "The transition across r²SCAN's least direct gap is weak: its Kane energy 2|p|²/m is 0.10 eV, as a mean over polarisations. The first transition at that point whose mean Kane energy is 1 eV or more lies 2.46 eV higher. But absorption is strong just above that gap, so the transition across the least direct gap doesn't describe the edge.", "The polarisations' onsets lie close together: their spread, from where one reaches 1 per μm to where all do, is 0.02 eV.", "Up to 8 eV, the mean ε₂, smoothed by 0.1 eV, has peaks of 11 at 1.2 eV, 4.3 at 2.1 eV and 9.0 at 4.2 eV.", "Light of 589 nm lies above the direct gap, so the index there is the real part of a complex one, which we haven't tested and which can change fast with the wavelength. The mean index doesn't rise from 656 nm to 486, where it is 2.97 and 2.97, so it has no Abbe number.", "Sunlight (AM1.5G) offers 44.4 mA/cm² above the band gap of 1.09 eV, of which a film 500 nm thick on a mirror, with no reflection at its front, absorbs 44.3. With only the radiative loss of a perfect absorber with that gap, a film's efficiency would be 32.6%. That is as uncertain as the absorption near the edge.", "The shift exceeds the gap that it corrects, so the strength of the absorption near the edge is uncertain. Where that absorption is strong, the index is uncertain too, even at long wavelengths. In a magnet one shift for all transitions is crude, and those within an ion's own shell, which colour many such crystals, are missing. Its magnetic order, with its orbitals, has less symmetry than the given structure, and so adds to any difference between polarisations. Domains, or warmth, would average that part out. If p, d or f levels of Tl form a band edge, spin–orbit coupling mixes them, which can brighten a weak or forbidden transition, though not one that parity forbids.", "The remaining notes are on the crystal's structure and ground state.", "In its magnetic order, a distortion shifts atoms by up to 0.05 Å, which is averaged out in the structure that is given.", "The ground state's band edges weren't searched for again with spin–orbit coupling, so its gap with that may be too wide.", "Without a U, the gap in r²SCAN of a compound with moments on an open d shell can be several times too narrow."]}, "run_times": {"this_property": ["HSE06 single point with band energies (36 atoms, 15 k-points, bands at 8 k-points, spin-polarised): 2.7 min on 32 vCPUs (Intel Xeon).", "r²SCAN single point with independent-particle optics (36 atoms, 180 k-points, 90-point k-mesh for the optics, 327 bands, k·p interpolation between the k-points, spin-polarised): 10 min on 16 vCPUs (Intel Xeon).", "r²SCAN single point with independent-particle optics (36 atoms, 180 k-points, 1 k-point for the optics, 43 empty bands, spin-polarised): 5.0 min on 16 vCPUs (Intel Xeon).", "Together these used 5.5 vCPU-hours."]}}